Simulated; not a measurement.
{"conductor": "Cu (fcc)", "grain_boundary": "asymmetric 46.4° boundary (12 -11 5)/(16 -3 -5) (Σ29)", "series": ["Asymmetric high-angle grain boundaries in Cu (fcc)", "The asymmetric 46.4° boundary (12 -11 5)/(16 -3 -5) (Σ29) in cubic conductors"], "method_of_the_energies": "Plane-wave PAW DFT in our DFT code, at 0 K, without vibrations or spin–orbit coupling. The periodic cell has 285 atoms, and two boundaries about 15 Å apart, which an inversion makes alike. r²SCAN relaxed its atoms (to 0.015 eV/Å, on a like mesh, and without the program's test for saddles) and its third vector. The energies are single points on a mesh of 64 k-points in the whole zone, in 2 layers along the normal, with a Gaussian smearing of 0.15 eV extrapolated to none, and with the search for lower electronic states on. Those in PBEsol and RPBE are on r²SCAN's structures, scaled evenly to each method's own bulk volume. The plane waves fade out smoothly around 450 eV in r²SCAN, 450 eV in PBEsol and 450 eV in RPBE. The boundary's energy is the excess over the perfect crystal, on the same k-points in the plane, so that much of their error cancels.", "method_of_the_resistance": "Landauer transmission at zero bias between two semi-infinite perfect crystals, from plane-wave PAW DFT in our DFT code, in r²SCAN, PBEsol and LAK (the meta-GGA of Lebeda, Aschebrock and Kümmel), all on one structure. The junction's potential comes from a slab of 429 atoms, with about 15 Å or more of each crystal, k-points that span 38 Å or more, a Gaussian smearing of 0.1 eV and no search for lower electronic states. Each crystal's potential comes from a bulk run of its own. The plane waves fade out smoothly around 450 eV in r²SCAN, 360 eV in PBEsol and 570 eV in LAK. The conductance per area, G, is averaged over the electrons' energies at 300 K, with the atoms at rest, and is summed over 52 inequivalent k-points in r²SCAN, on a fixed mesh of 10×10. With G₁ and G₂ the perfect crystals' ballistic conductances, the specific resistance is 1/G − (1/G₁ + 1/G₂)/2, a formula that takes the arriving electrons' directions to be randomised. 1 fΩ m² is 10⁻¹⁵ Ω m². The junction is one boundary of the periodic cell, cut midway to the next on each side, and not relaxed again. The program's second, refined self-consistent run was left out.", "structure_found_by": "Learned potentials only proposed the structures. 2 independent searches, and one more from their best, made 1,633 trials on the learned NEP89 and PET-MAD-XS, many with annealing, that varied the grains' slide and the boundary's number of atoms. The learned PET-MAD ranked the best. r²SCAN relaxed 5 candidates, and this is the lowest that ended soundly, as the relaxation's mesh ranked them. No larger repeat was tried, and the search kept the boundary to a layer about 10 Å thick.", "tests": "These tests began from our usual meshes, which have a single layer of k-points along the normal. We tested one randomly drawn high-angle boundary in each of nine conductors, in r²SCAN. Grains about 1.7 times as thick changed the energy by at most 3%. Outside MoSi2, they changed the resistance by 4% in Cu and by under 2% in the rest. In six, 18 Å of each crystal in place of 11, and a finer sum over k-points, each changed the resistance by under 1%. MoSi2's changed by 7% with a longer slab and by 2% with a finer sum. Searches twice as long, from other seeds, changed the energy by at most 1.9% for eight boundaries in elemental metals and eight in compounds, but two of their resistances by 5 and 9%. For one boundary each in CoAl, RhAl, IrAl, NiSi and NiSi2, 22 Å of each crystal in place of 15 changed the resistance by at most 0.4%, though a crystal's potential had strayed by up to 0.5 eV. On 15 ordered grain boundaries in 11 conductors, 25 Å of each crystal in the slab changed the resistance by at most 0.5%. As a second code, SIESTA with TBtrans repeated 21 of our smaller general boundaries and faults in PBEsol, on the same structures and by the same formula. Of those, 9 had guests, and all were drawn at random. Our DFT code's whole resistance differed from SIESTA's by a median 0.9%, and by at most 19%.", "lab_check": "This method missed its lab check. As a share of what measured polycrystals show for each boundary crossed, which is itself uncertain by up to twofold, the median resistance of three to five clean general boundaries was about 110% in Al, 30% in Cu and 30% in Ni. Against less certain measurements it was about 110% in Ag, 50% in Au and 90% in Mo. In Zn the search gave too few boundaries to compare. Earlier studies by this method missed too, as real boundaries in bulk metals resisted more than the calculated ones. These energies haven't been compared with measurements.", "geometry": {"chosen": "At random, from the boundaries with unlike planes on the two sides that fit a small periodic cell, are turned by over 15° and lie over 10° from a symmetric one, leaving out those near Σ3 to Σ11. It stands for a general boundary, but isn't a draw from a real film's.", "lower grain": {"plane": "(12 -11 5)", "along_x": "[4 3 -3]"}, "upper grain": {"plane": "(16 -3 -5)", "along_x": "[0 5 -3]"}, "disorientation_deg": 46.4, "that_smallest_equivalent_rotation's_axis_from_the_boundary's_normal_deg": 90, "sigma": 29, "largest_strain_of_either_grain_in_the_plane_percent": 0.0, "r²SCAN_lattice_constants_A": [3.576, 3.576, 3.576]}, "energy_J_m2": {"r²SCAN": 0.9, "PBEsol": 0.94, "RPBE": 0.73}, "resistance": {"r²SCAN": {"specific_resistance_fOhm_m2": 0.18, "conductance_per_fOhm_m2": 0.946, "perfect_crystal's_ballistic_conductance_per_fOhm_m2": {"lower grain": 1.14, "upper grain": 1.14}, "percent_of_channels_reflected": {"lower grain": 17.4, "upper grain": 16.7}, "percent_that_must_reflect_for_want_of_a_channel_at_the_same_wavevector_of_this_cell": {"lower grain": 3.0, "upper grain": 2.0}, "change_in_the_resistance_on_every_other_k_point_percent": 1.5}, "PBEsol": {"specific_resistance_fOhm_m2": 0.18, "conductance_per_fOhm_m2": 0.9475, "perfect_crystal's_ballistic_conductance_per_fOhm_m2": {"lower grain": 1.15, "upper grain": 1.14}, "percent_of_channels_reflected": {"lower grain": 17.3, "upper grain": 16.8}, "percent_that_must_reflect_for_want_of_a_channel_at_the_same_wavevector_of_this_cell": {"lower grain": 3.0, "upper grain": 2.0}, "change_in_the_resistance_on_every_other_k_point_percent": 2.3}, "LAK": {"specific_resistance_fOhm_m2": 0.185, "conductance_per_fOhm_m2": 0.9406, "perfect_crystal's_ballistic_conductance_per_fOhm_m2": {"lower grain": 1.14, "upper grain": 1.13}, "percent_of_channels_reflected": {"lower grain": 17.8, "upper grain": 16.9}, "percent_that_must_reflect_for_want_of_a_channel_at_the_same_wavevector_of_this_cell": {"lower grain": 3.0, "upper grain": 2.0}, "change_in_the_resistance_on_every_other_k_point_percent": 2.4}}, "its_range_across_methods_as_percent_of_their_mean": 2.8, "resistivity_that_one_such_boundary_across_a_line_every_10_nm_would_add_uOhm_cm": {"r²SCAN": 1.8, "PBEsol": 1.8, "LAK": 1.85}, "resistance_over_that_of_a_wall_that_scatters_every_electron_at_random": {"r²SCAN": 0.21, "PBEsol": 0.21, "LAK": 0.21}, "another_form_of_this_boundary": {"about": "In r²SCAN, the next form, as the relaxation's mesh ranked them.", "energy_J_m2": 0.91, "specific_resistance_fOhm_m2": 0.182}, "the_boundary": {"about": "In r²SCAN, against the perfect crystal with as many atoms. An atom is disturbed if its dozen or so nearest neighbours lie, as a root mean square, over 0.25 Å from their places on either side.", "repeat's_area_A2": 108.9, "excess_volume_A3_per_A2": 0.19, "disturbed_atoms_per_nm2": 40.4, "thickness_of_their_layer_A": 5.4, "change_in_pairs_within_3.05_A_per_nm2": {"Cu–Cu": -13.8}, "shortest_distances_A": {"Cu–Cu": {"here": 2.28, "in_the_bulk": 2.53}}, "roomiest_hole's_distance_to_its_atoms_A": {"here": 1.95, "in_the_bulk": 1.79}}, "structure": {"repeat_in_the_plane_A": [[10.4247, 0.0, 0.0], [2.4529, 10.4428, 0.0]], "lower_crystal": {"fills_the_heights_below_A": -0.052, "vectors_A": [[10.4247, 0.0, 0.0], [2.4529, 10.4428, 0.0], [2.1463, 1.3324, 0.105]], "atoms_A": [["Cu", 1.226, 5.221, 0.0]]}, "atoms_between_A": [["Cu", 1.226, 5.221, 0.0], ["Cu", 3.371, 6.552, 0.098], ["Cu", 5.518, 7.879, 0.222], ["Cu", 7.665, 9.217, 0.334], ["Cu", 7.353, 0.114, 0.417], ["Cu", 9.506, 1.443, 0.519], ["Cu", 1.234, 2.774, 0.623], ["Cu", 3.379, 4.106, 0.72], ["Cu", 5.519, 5.44, 0.823], ["Cu", 7.667, 6.769, 0.99], ["Cu", 9.804, 8.101, 1.061], ["Cu", 11.951, 9.43, 1.15], ["Cu", 1.229, 0.325, 1.247], ["Cu", 3.384, 1.655, 1.357], ["Cu", 5.527, 2.995, 1.439], ["Cu", 7.674, 4.332, 1.598], ["Cu", 9.808, 5.651, 1.697], ["Cu", 11.956, 6.978, 1.787], ["Cu", 3.676, 8.324, 1.879], ["Cu", 5.829, 9.653, 2.002], ["Cu", 5.517, 0.545, 2.107], ["Cu", 7.666, 1.886, 2.19], ["Cu", 9.82, 3.202, 2.3], ["Cu", 1.543, 4.531, 2.416], ["Cu", 3.681, 5.877, 2.506], ["Cu", 5.829, 7.209, 2.642], ["Cu", 7.971, 8.532, 2.783], ["Cu", 10.098, 9.869, 2.821], ["Cu", 9.809, 0.747, 2.908], ["Cu", 1.556, 2.083, 3.024], ["Cu", 3.706, 3.424, 3.132], ["Cu", 5.837, 4.777, 3.222], ["Cu", 10.107, 7.405, 3.466], ["Cu", 7.981, 6.085, 3.466], ["Cu", 12.246, 8.74, 3.553], ["Cu", 3.983, 10.103, 3.652], ["Cu", 3.688, 0.988, 3.802], ["Cu", 5.835, 2.326, 3.858], ["Cu", 8.007, 3.65, 4.017], ["Cu", 10.119, 4.952, 4.094], ["Cu", 1.848, 6.279, 4.213], ["Cu", 3.964, 7.666, 4.274], ["Cu", 6.119, 9.004, 4.414], ["Cu", 8.244, 10.32, 4.556], ["Cu", 7.971, 1.185, 4.571], ["Cu", 10.167, 2.479, 4.672], ["Cu", 1.907, 3.819, 4.818], ["Cu", 3.994, 5.194, 4.908], ["Cu", 6.132, 6.555, 5.064], ["Cu", 10.373, 9.172, 5.198], ["Cu", 8.278, 7.853, 5.268], ["Cu", 10.111, 0.04, 5.307], ["Cu", 1.874, 1.42, 5.474], ["Cu", 6.167, 4.137, 5.567], ["Cu", 4.01, 2.735, 5.593], ["Cu", 10.412, 6.697, 5.831], ["Cu", 2.063, 8.045, 5.982], ["Cu", 4.232, 9.466, 6.06], ["Cu", 8.278, 5.404, 6.153], ["Cu", 6.165, 1.682, 6.257], ["Cu", 3.926, 0.365, 6.323], ["Cu", 8.424, 2.871, 6.374], ["Cu", 10.541, 4.225, 6.392], ["Cu", 4.17, 6.991, 6.618], ["Cu", 2.152, 5.511, 6.675], ["Cu", 6.376, 8.398, 6.761], ["Cu", 8.316, 0.423, 6.926], ["Cu", 8.493, 9.776, 7.014], ["Cu", 10.53, 1.71, 7.094], ["Cu", 4.346, 4.447, 7.293], ["Cu", 2.21, 3.069, 7.45], ["Cu", 6.237, 6.028, 7.53], ["Cu", 10.503, 8.467, 7.571], ["Cu", 6.662, 3.552, 7.795], ["Cu", 2.427, 9.644, 7.83], ["Cu", 8.235, 7.451, 7.875], ["Cu", 10.133, 6.017, 8.126], ["Cu", 2.099, 0.687, 8.131], ["Cu", 4.469, 2.022, 8.151], ["Cu", 4.654, 8.699, 8.324], ["Cu", 1.955, 7.147, 8.418], ["Cu", 9.74, 3.549, 8.474], ["Cu", 6.816, 1.239, 8.642], ["Cu", 6.671, 10.002, 8.888], ["Cu", 4.198, 6.264, 8.913], ["Cu", 7.999, 5.162, 8.916], ["Cu", 9.32, 1.003, 9.051], ["Cu", 1.389, 4.696, 9.15], ["Cu", 8.966, 9.336, 9.423], ["Cu", 3.594, 3.929, 9.564], ["Cu", 11.356, 9.03, 9.764], ["Cu", 6.066, 7.558, 9.895], ["Cu", 0.797, 2.265, 9.897], ["Cu", 5.887, 3.359, 9.948], ["Cu", 8.212, 2.854, 10.065], ["Cu", 3.248, 8.323, 10.08], ["Cu", 3.102, 1.617, 10.239], ["Cu", 8.411, 7.087, 10.309], ["Cu", 10.802, 6.674, 10.425], ["Cu", 5.424, 1.011, 10.603], ["Cu", 2.708, 6.007, 10.788], ["Cu", 7.842, 0.511, 10.893], ["Cu", 4.993, 9.772, 10.953], ["Cu", 0.055, 0.021, 10.97], ["Cu", 5.147, 5.424, 10.989], ["Cu", 10.034, 4.35, 11.029], ["Cu", 7.544, 4.879, 11.231], ["Cu", 7.358, 9.167, 11.354], ["Cu", 2.043, 3.716, 11.487], ["Cu", 9.789, 8.635, 11.696], ["Cu", 4.44, 3.1, 11.836], ["Cu", 12.21, 8.088, 11.953], ["Cu", 9.508, 2.04, 12.028], ["Cu", 4.324, 7.491, 12.055], ["Cu", 6.908, 2.537, 12.068], ["Cu", 1.557, 1.425, 12.265], ["Cu", 6.737, 6.921, 12.266], ["Cu", 9.201, 6.313, 12.486], ["Cu", 3.924, 0.786, 12.56], ["Cu", 11.577, 5.753, 12.69], ["Cu", 6.353, 0.227, 12.841], ["Cu", 3.594, 5.17, 12.955], ["Cu", 11.333, 10.161, 12.989], ["Cu", 3.412, 9.568, 13.12], ["Cu", 6.039, 4.591, 13.173], ["Cu", 8.566, 4.02, 13.289], ["Cu", 5.818, 8.97, 13.371], ["Cu", 10.982, 3.478, 13.462], ["Cu", 8.241, 8.379, 13.641], ["Cu", 2.968, 2.867, 13.779], ["Cu", 10.686, 7.822, 13.884], ["Cu", 5.409, 2.273, 14.015], ["Cu", 2.734, 7.237, 14.055], ["Cu", 7.947, 1.73, 14.139], ["Cu", 5.176, 6.654, 14.256], ["Cu", 10.435, 1.183, 14.276], ["Cu", 7.639, 6.07, 14.456], ["Cu", 2.431, 0.571, 14.559], ["Cu", 10.076, 5.511, 14.696], ["Cu", 7.296, 10.423, 14.817], ["Cu", 2.069, 4.922, 14.928], ["Cu", 9.777, 9.878, 14.998], ["Cu", 4.507, 4.326, 15.159]], "upper_crystal": {"fills_the_heights_above_A": 15.152, "vectors_A": [[10.4247, 0.0, 0.0], [2.4529, 10.4428, 0.0], [-2.7595, 4.9333, 0.105]], "atoms_A": [["Cu", 4.559, 4.353, 15.099]]}}, "run_times": ["r²SCAN relaxation of the bulk, in our DFT code (1 atoms): 6 s on 16 vCPUs (AMD EPYC).", "search for the boundary's low forms, on the learned potentials NEP89, PET-MAD-XS and PET-MAD, 3 runs: 2,432 to 2,560 s each on 32 vCPUs (AMD EPYC, Intel Xeon).", "r²SCAN relaxation of a form of the boundary, in our DFT code, 5 runs (284 to 291 atoms): 44 to 63 s each on one H100.", "r²SCAN single points of the grains' perfect crystals, in our DFT code (1 atoms): 27 s on 16 vCPUs (AMD EPYC).", "r²SCAN single point of the bicrystal, in our DFT code, 2 runs (284 to 285 atoms): 125 to 128 s each on one H100.", "r²SCAN single points of the grains' perfect crystals, in our DFT code (1 atoms): 15 s on one H100.", "PBEsol relaxation of the bulk, in our DFT code (1 atoms): 6 s on 16 vCPUs (AMD EPYC).", "PBEsol single point of the bicrystal, in our DFT code (285 atoms): 84 s on one H100.", "PBEsol single points of the grains' perfect crystals, in our DFT code (1 atoms): 11 s on one H100.", "RPBE relaxation of the bulk, in our DFT code (1 atoms): 6 s on 16 vCPUs (AMD EPYC).", "RPBE single point of the bicrystal, in our DFT code (285 atoms): 119 s on one H100.", "RPBE single points of the grains' perfect crystals, in our DFT code (1 atoms): 12 s on one H100.", "r²SCAN transmission in our DFT code, 2 runs (429 atoms): 273 to 277 s each on one H100.", "PBEsol transmission in our DFT code (429 atoms): 230 s on one H100.", "LAK transmission in our DFT code (429 atoms): 326 s on one H100."]}